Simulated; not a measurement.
{"material": "amorphous SiO₂/largely crystalline HfO₂ with an oxide layer of Mg, at 3.6×10¹⁴ cations/cm²", "family": "thinner and thicker dipole layers between amorphous silica and largely crystalline hafnia", "design": {"dopant": "Mg", "codopant": null, "share": 50, "cations": 4}, "added_cations_1e14_per_cm2": {"Mg": 3.63}, "method": "Learned potentials made this structure. NEP89 quenched the two films, and PET-MAD relaxed them, and then, with every mass set to 25 u, melted the middle of the stack at 5000 K, held it at 3200 K for 4.5 ps, cooled it to 1400 K in 9 ps and then to 100 K, and relaxed it. r²SCAN at 500 eV (PAW, Γ point, dipole correction) then relaxed it for up to 12 steps, towards 0.12 eV/Å. Atoms tagged 0 stayed where the potentials put them, and those tagged 2 moved as one body. The undoped stacks' and crystalline oxides' values were calculated beforehand in the DFT code, with the same PAW files. A threshold shift is the vacuum step of a blank, which is the same stack with a layer of HfO₂, less this stack's. The blank's layer has as many cations as this one. What HSE06 adds to the blank is taken from a blank with eight. No cell was tested for whether bonds still join the silica to the hafnia.", "check_against_measurements": "At this dose the method failed its check. With La, Al and Y, mean shifts from the blank were 0.165 V off, where predicting no shift gives 0.166, though the three came out in the measured order. From the stack with no layer, which wasn't the check's zero, they were 0.05 V off. The measured values were interpolated or scaled from other doses, and the other elements and quantities are unchecked at this one. Measured with Mg alone, in other stacks: −0.2 V (Ritzenthaler et al., ICICDT 2015) and −0.5 V (Sato et al., VLSI Symposium 2008), both at unknown doses.", "limits": "There is no silicon channel, gate metal or fixed charge, and the layer was put at the interface by hand. The potentials have no explicit long-range electrostatics. PET-MAD's energies favour large dipoles more than r²SCAN's do, so it probably exaggerates differences between layers. The slab's free faces can set its gap. The melt's height is fixed by an assumed volume for each oxide, which the added thickness mostly repeats.", "note": "This is one small glass. Its step scatters from glass to glass by 0.6 to 1.2 V, depending on the layer, so only the mean of many is a prediction. A state's shares are as the DFT code divides it among the atoms, and another division would give other shares.", "zero_of_the_shifts": "The blank only adds HfO₂ to HfO₂, which should shift nothing, yet its vacuum step lies 0.21 ± 0.05 V from that of the stack with no layer, for an unknown cause. So the zero of these shifts is unsure by about that much, and those from the blank were mostly more negative than the measured ones.", "threshold_shift_of_all_cells_V": {"mean": -0.235, "standard_error": 0.078, "cells": 127, "mean_from_the_stack_with_no_layer": -0.021}, "r2SCAN": {"vacuum_step_hafnia_less_silica_eV": -0.754, "slab_gap_eV": 4.233, "highest_filled_state_shares": {"Si": 0.01, "O": 0.96, "Hf": 0.02, "Mg": 0.01}, "lowest_empty_state_shares": {"Si": 0.01, "O": 0.41, "Hf": 0.57, "Mg": 0.01}, "threshold_shift_V": -0.603, "largest_force_left_eV_per_angstrom": 0.077, "dopants": {"Mg": {"effective_coordination_number": 4.14, "oxygen_bond_angstrom": 2.021, "share_of_its_oxygens_on_Si": 0.69, "share_of_its_oxygens_on_Hf": 0.46}}, "Si_O_Si_bridges": 41, "oxygens_on_one_Si": 14, "O_O_bonds": 0}, "structure_from_the_learned_potentials": {"cell_angstrom": [10.5, 10.5, 27.0], "elements": "Si Si O O O O Si Si O Si Si Si O O Si O O O O O Si Si Si O Si Si O O Si Si O Si O O O O O Si Si O O O O O O O O O O O Si O Si O O O Si O O O Si O O O O O O O O Si Si O O O O O O O O Hf Hf O Hf Hf O O Hf O O Hf Hf O O O Hf O O O O O O O Hf O O Hf Hf Hf Hf O O Hf Hf O O O Hf Hf O O O O O O Hf O O Hf Hf O O O O Hf O O Hf O O O Hf O Hf O Mg Mg O O O Mg Mg O", "tags": "01010001011101111101010101100000111011110001101110110101101000011001101012222211222222211221121212121111111222211221222111212212121221111122111111111111", "positions_angstrom": [[0.085, 1.847, 6.1], [1.1, 8.274, 9.228], [5.733, 1.923, 8.763], [1.227, 2.662, 11.007], [9.48, 2.924, 5.469], [9.494, 8.159, 6.04], [8.336, 3.964, 6.096], [3.107, 8.546, 11.605], [6.788, 7.422, 5.81], [2.915, 2.816, 11.131], [6.854, 2.001, 9.981], [2.109, 3.179, 15.302], [6.843, 3.628, 5.521], [2.809, 6.992, 11.184], [5.732, 7.751, 10.655], [3.165, 4.239, 11.849], [5.538, 6.279, 11.342], [9.463, 9.757, 14.707], [8.656, 5.58, 5.992], [5.703, 6.93, 13.832], [0.212, 9.227, 6.391], [0.161, 3.918, 10.95], [4.4, 2.756, 8.368], [9.324, 3.726, 11.818], [8.275, 7.118, 6.472], [8.545, 7.209, 9.662], [1.876, 9.213, 10.477], [4.267, 8.167, 5.029], [3.259, 9.254, 5.779], [3.869, 7.798, 8.147], [1.657, 8.867, 5.668], [5.261, 3.991, 5.782], [1.14, 2.509, 16.441], [8.43, 5.718, 10.269], [0.705, 0.444, 13.057], [4.216, 2.88, 5.157], [4.698, 8.811, 11.375], [6.98, 0.61, 12.695], [5.904, 5.689, 12.855], [3.549, 3.12, 9.67], [1.594, 2.156, 5.551], [10.28, 0.24, 5.904], [2.362, 7.375, 8.575], [5.051, 7.822, 9.208], [2.888, 9.037, 13.122], [8.092, 7.309, 8.092], [8.375, 1.701, 9.38], [3.172, 1.374, 11.759], [6.959, 3.524, 10.598], [3.715, 9.208, 7.35], [8.0, 4.548, 11.328], [7.354, 8.052, 10.464], [5.203, 6.975, 5.708], [7.453, 5.227, 12.675], [8.313, 3.641, 7.676], [6.43, 1.848, 13.627], [9.732, 0.538, 13.733], [0.012, 2.103, 7.702], [10.174, 7.647, 9.813], [4.516, 6.73, 7.148], [3.172, 1.799, 5.828], [5.078, 5.465, 5.082], [3.427, 1.845, 7.439], [0.904, 5.278, 11.426], [10.151, 3.842, 9.428], [3.462, 0.288, 5.272], [4.916, 3.97, 7.394], [6.514, 9.743, 13.331], [6.499, 0.943, 11.137], [9.313, 2.744, 8.57], [2.393, 5.649, 11.997], [0.502, 9.185, 8.01], [2.5, 0.132, 15.958], [4.287, 4.283, 20.158], [1.81, 2.528, 21.916], [4.619, 6.032, 21.97], [9.869, 2.525, 21.971], [1.81, 6.03, 21.917], [8.244, 2.545, 18.293], [9.406, 6.351, 16.588], [3.176, 9.529, 20.443], [7.059, 9.531, 21.915], [5.764, 7.778, 21.545], [0.513, 4.275, 21.546], [4.287, 0.78, 20.159], [1.759, 7.78, 19.958], [0.512, 7.776, 21.544], [3.168, 2.224, 14.51], [5.677, 2.849, 18.345], [0.515, 0.776, 21.546], [8.427, 9.528, 20.443], [1.15, 4.048, 14.371], [8.184, 6.152, 18.288], [9.539, 0.777, 20.158], [1.436, 5.9, 15.074], [7.009, 7.776, 19.958], [3.054, 2.509, 18.281], [1.81, 9.528, 21.916], [2.604, 7.507, 15.929], [7.061, 6.031, 21.918], [5.692, 5.853, 17.899], [5.824, 3.93, 16.208], [7.148, 4.312, 17.807], [10.45, 8.143, 17.291], [7.978, 0.868, 16.459], [4.232, 9.797, 16.67], [1.838, 7.464, 17.787], [3.176, 6.032, 20.443], [5.762, 0.779, 21.546], [4.618, 9.529, 21.97], [7.057, 2.528, 21.915], [9.481, 2.352, 16.492], [1.844, 0.949, 17.723], [9.87, 6.026, 21.968], [1.759, 4.279, 19.96], [5.273, 8.326, 15.932], [8.426, 2.526, 20.444], [8.426, 6.027, 20.443], [4.616, 2.532, 21.971], [10.391, 0.631, 17.452], [3.116, 5.978, 18.357], [2.78, 9.493, 18.219], [9.537, 4.275, 20.159], [8.77, 4.329, 16.452], [3.176, 2.531, 20.443], [7.009, 0.778, 19.959], [0.796, 5.795, 17.052], [5.761, 4.28, 21.547], [9.209, 9.636, 16.686], [7.006, 4.28, 19.96], [5.56, 9.625, 18.185], [1.759, 0.781, 19.958], [9.537, 7.778, 20.156], [6.578, 7.794, 17.86], [8.621, 0.647, 12.559], [3.099, 4.304, 16.009], [6.567, 1.039, 17.903], [7.9, 7.857, 16.221], [4.288, 7.781, 20.156], [9.869, 9.526, 21.97], [5.168, 2.867, 14.661], [10.136, 6.506, 14.763], [4.18, 4.267, 17.746], [8.047, 9.413, 18.331], [1.381, 0.605, 11.294], [3.93, 7.585, 14.397], [5.135, 4.4, 13.434], [9.648, 1.89, 14.632], [2.663, 6.211, 13.495], [6.806, 8.358, 14.561], [2.482, 0.379, 13.915], [5.179, 1.008, 16.331]]}, "structure_after_r2SCAN": {"cell_angstrom": [10.5, 10.5, 27.0], "elements": "Si Si O O O O Si Si O Si Si Si O O Si O O O O O Si Si Si O Si Si O O Si Si O Si O O O O O Si Si O O O O O O O O O O O Si O Si O O O Si O O O Si O O O O O O O O Si Si O O O O O O O O Hf Hf O Hf Hf O O Hf O O Hf Hf O O O Hf O O O O O O O Hf O O Hf Hf Hf Hf O O Hf Hf O O O Hf Hf O O O O O O Hf O O Hf Hf O O O O Hf O O Hf O O O Hf O Hf O Mg Mg O O O Mg Mg O", "tags": "01010001011101111101010101100000111011110001101110110101101000011001101012222211222222211221121212121111111222211221222111212212121221111122111111111111", "positions_angstrom": [[0.085, 1.847, 6.1], [1.095, 8.275, 9.227], [5.733, 1.923, 8.763], [1.206, 2.71, 10.983], [9.48, 2.924, 5.469], [9.494, 8.159, 6.04], [8.336, 3.964, 6.096], [3.071, 8.595, 11.593], [6.788, 7.422, 5.81], [2.889, 2.861, 11.122], [6.846, 2.025, 9.978], [1.944, 3.323, 15.264], [6.843, 3.628, 5.521], [2.771, 7.039, 11.186], [5.713, 7.781, 10.663], [3.116, 4.299, 11.818], [5.506, 6.318, 11.359], [9.392, 9.886, 14.707], [8.656, 5.58, 5.992], [5.621, 6.932, 13.859], [0.212, 9.227, 6.391], [0.129, 3.956, 10.942], [4.4, 2.756, 8.368], [9.297, 3.745, 11.81], [8.275, 7.118, 6.472], [8.53, 7.227, 9.668], [1.862, 9.248, 10.455], [4.267, 8.167, 5.029], [3.259, 9.254, 5.779], [3.869, 7.798, 8.147], [1.657, 8.867, 5.668], [5.261, 3.991, 5.782], [0.971, 2.646, 16.396], [8.415, 5.744, 10.292], [0.606, 0.556, 13.031], [4.216, 2.88, 5.157], [4.661, 8.842, 11.357], [6.883, 0.656, 12.679], [5.848, 5.703, 12.863], [3.554, 3.135, 9.669], [1.594, 2.156, 5.551], [10.28, 0.24, 5.904], [2.362, 7.375, 8.575], [5.044, 7.821, 9.209], [2.82, 9.113, 13.095], [8.092, 7.309, 8.092], [8.371, 1.711, 9.39], [3.124, 1.422, 11.775], [6.944, 3.55, 10.585], [3.715, 9.208, 7.35], [7.97, 4.572, 11.338], [7.336, 8.076, 10.462], [5.203, 6.975, 5.708], [7.398, 5.234, 12.685], [8.313, 3.641, 7.676], [6.294, 1.869, 13.614], [9.634, 0.651, 13.714], [0.012, 2.103, 7.702], [10.163, 7.658, 9.809], [4.516, 6.73, 7.148], [3.172, 1.799, 5.828], [5.078, 5.465, 5.082], [3.427, 1.845, 7.439], [0.856, 5.324, 11.414], [10.131, 3.866, 9.416], [3.462, 0.288, 5.272], [4.916, 3.97, 7.394], [6.432, 9.771, 13.282], [6.436, 0.977, 11.119], [9.313, 2.744, 8.57], [2.338, 5.699, 11.994], [0.502, 9.185, 8.01], [2.338, 0.265, 15.927], [4.043, 4.438, 20.123], [1.566, 2.683, 21.88], [4.376, 6.188, 21.934], [9.625, 2.681, 21.935], [1.567, 6.186, 21.881], [8.04, 2.688, 18.25], [9.231, 6.489, 16.552], [2.933, 9.685, 20.407], [6.815, 9.687, 21.879], [5.52, 7.934, 21.509], [0.269, 4.43, 21.51], [4.043, 0.936, 20.123], [1.515, 7.936, 19.922], [0.268, 7.932, 21.509], [3.016, 2.365, 14.49], [5.484, 2.985, 18.312], [0.271, 0.931, 21.51], [8.184, 9.684, 20.407], [0.988, 4.19, 14.326], [7.976, 6.308, 18.248], [9.295, 0.933, 20.122], [1.266, 6.047, 15.035], [6.766, 7.932, 19.922], [2.85, 2.66, 18.241], [1.566, 9.683, 21.88], [2.427, 7.644, 15.891], [6.817, 6.187, 21.882], [5.496, 6.005, 17.848], [5.652, 4.036, 16.166], [6.949, 4.454, 17.758], [10.26, 8.291, 17.29], [7.803, 1.016, 16.412], [4.065, 9.927, 16.63], [1.643, 7.624, 17.747], [2.932, 6.188, 20.408], [5.518, 0.934, 21.51], [4.375, 9.684, 21.934], [6.813, 2.683, 21.879], [9.306, 2.492, 16.44], [1.656, 1.088, 17.685], [9.626, 6.182, 21.932], [1.515, 4.435, 19.924], [5.104, 8.453, 15.882], [8.182, 2.681, 20.408], [8.183, 6.182, 20.407], [4.373, 2.688, 21.935], [10.207, 0.783, 17.427], [2.91, 6.131, 18.321], [2.584, 9.639, 18.18], [9.293, 4.43, 20.123], [8.594, 4.471, 16.431], [2.933, 2.687, 20.407], [6.765, 0.934, 19.923], [0.614, 5.944, 17.007], [5.518, 4.436, 21.511], [9.032, 9.78, 16.668], [6.763, 4.436, 19.924], [5.348, 9.765, 18.152], [1.516, 0.937, 19.922], [9.294, 7.933, 20.12], [6.392, 7.926, 17.83], [8.519, 0.727, 12.548], [2.897, 4.459, 15.997], [6.389, 1.186, 17.866], [7.74, 8.009, 16.198], [4.044, 7.936, 20.121], [9.625, 9.682, 21.934], [5.041, 2.895, 14.662], [9.968, 6.662, 14.733], [3.966, 4.413, 17.727], [7.83, 9.581, 18.293], [1.341, 0.646, 11.276], [3.838, 7.625, 14.412], [5.058, 4.417, 13.411], [9.52, 2.015, 14.592], [2.575, 6.272, 13.492], [6.675, 8.413, 14.535], [2.37, 0.476, 13.899], [5.014, 1.141, 16.266]]}, "run_times": ["melt and quench of 2 cells with the learned potential PET-MAD, 64 runs (152 atoms): 2,771 to 5,399 s each on 4 vCPUs (AMD EPYC, Intel Xeon).", "r²SCAN relaxation, 128 runs (152 atoms): 72 to 537 s each on 16 vCPUs (AMD EPYC, Intel Xeon).", "HSE06 single point, 4 runs (152 atoms): 340 to 747 s each on 16 vCPUs (AMD EPYC, Intel Xeon)."]}